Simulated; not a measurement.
{"formula": "C6H3CsN2O6", "space_group": "P-1", "property": "electric field gradients and quadrupole couplings", "method": {"name": "r²SCAN+rVV10", "program": "dft", "known_error": "In our tests on 74 crystals, 83 quadrupole couplings of various elements lay typically 10% from the measured ones, and within 25% four times in five, though small ones can be far off."}, "notes": ["The gradients are for atoms at rest. Vzz is the tensor's principal value of largest size. A coupling is the size of eQVzz/h, for the isotope's tabulated quadrupole moment Q (Stone, IAEA, INDC(NDS)-0833, 2021). A site's number counts its element's sites in the structure's order.", "Our tests had no ²H, and no ¹⁴N in a molecule. Where water or a CH₃, NH₃ or NH₄ group turns, a measured coupling is an average, and can be far smaller.", "The remaining notes are on the crystal's structure and ground state.", "The gap in r²SCAN+rVV10 is typically 20 to 30% too narrow, by our tests."], "caution": "Some of these results are doubtful; see the notes after them.", "values": {"sites": {"Cs": {"Vzz_1e21_V_per_m2": 8.37, "asymmetry": 0.94, "isotope": "133Cs", "quadrupole_coupling_size_MHz": 0.694, "highest_NQR_line_MHz": 0.135}, "C1": {"Vzz_1e21_V_per_m2": 3.42, "asymmetry": 0.36}, "C2": {"Vzz_1e21_V_per_m2": 0.91, "asymmetry": 0.14}, "C3": {"Vzz_1e21_V_per_m2": 2.8, "asymmetry": 0.56}, "C4": {"Vzz_1e21_V_per_m2": -3.43, "asymmetry": 0.24}, "C5": {"Vzz_1e21_V_per_m2": 3.86, "asymmetry": 0.22}, "C6": {"Vzz_1e21_V_per_m2": 2.74, "asymmetry": 0.22}, "O1": {"Vzz_1e21_V_per_m2": -16.2, "asymmetry": 0.27, "isotope": "17O", "quadrupole_coupling_size_MHz": 10.0, "highest_NQR_line_MHz": 2.96}, "O2": {"Vzz_1e21_V_per_m2": 13.9, "asymmetry": 0.54, "isotope": "17O", "quadrupole_coupling_size_MHz": 8.63, "highest_NQR_line_MHz": 2.46}, "O3": {"Vzz_1e21_V_per_m2": -21.0, "asymmetry": 0.87, "isotope": "17O", "quadrupole_coupling_size_MHz": 13.0, "highest_NQR_line_MHz": 3.52}, "O4": {"Vzz_1e21_V_per_m2": -22.4, "asymmetry": 0.74, "isotope": "17O", "quadrupole_coupling_size_MHz": 13.8, "highest_NQR_line_MHz": 3.82}, "O5": {"Vzz_1e21_V_per_m2": -20.7, "asymmetry": 0.91, "isotope": "17O", "quadrupole_coupling_size_MHz": 12.8, "highest_NQR_line_MHz": 3.43}, "O6": {"Vzz_1e21_V_per_m2": 20.5, "asymmetry": 0.84, "isotope": "17O", "quadrupole_coupling_size_MHz": 12.7, "highest_NQR_line_MHz": 3.45}, "N1": {"Vzz_1e21_V_per_m2": -2.19, "asymmetry": 0.48, "Vzz_axis": "at 60° to its shortest bond (to O)", "isotope": "14N", "quadrupole_coupling_size_MHz": 1.08, "highest_NQR_line_MHz": 0.941}, "N2": {"Vzz_1e21_V_per_m2": 2.05, "asymmetry": 0.92, "Vzz_axis": "at 34° to its shortest bond (to O)", "isotope": "14N", "quadrupole_coupling_size_MHz": 1.01, "highest_NQR_line_MHz": 0.991}, "H1": {"Vzz_1e21_V_per_m2": 2.85, "asymmetry": 0.09, "isotope": "2H", "quadrupole_coupling_size_MHz": 0.197, "highest_NQR_line_MHz": 0.152}, "H2": {"Vzz_1e21_V_per_m2": 2.95, "asymmetry": 0.16, "isotope": "2H", "quadrupole_coupling_size_MHz": 0.204, "highest_NQR_line_MHz": 0.161}, "H3": {"Vzz_1e21_V_per_m2": 2.84, "asymmetry": 0.02, "isotope": "2H", "quadrupole_coupling_size_MHz": 0.196, "highest_NQR_line_MHz": 0.148}}}, "structure": {"cell": {"a": 6.763, "b": 7.523, "c": 9.287, "alpha": 92, "beta": 112.87, "gamma": 106.3}, "sites": [["Cs", "2i", 0.2164, 0.1225, 0.4013], ["C", "2i", 0.2116, 0.3797, 0.7914], ["C", "2i", 0.2149, 0.3481, 0.9434], ["C", "2i", 0.2427, 0.5756, 0.7654], ["C", "2i", 0.2527, 0.4861, 0.0599], ["C", "2i", 0.2708, 0.7133, 0.88], ["C", "2i", 0.2783, 0.6741, 0.0265], ["O", "2i", 0.1864, 0.2478, 0.6937], ["O", "2i", 0.2623, 0.4429, 0.2003], ["O", "2i", 0.2646, 0.8011, 0.6063], ["O", "2i", 0.2621, 0.5274, 0.525], ["O", "2i", 0.3039, 0.9762, 0.1009], ["O", "2i", 0.3341, 0.7899, 0.2756], ["N", "2i", 0.2554, 0.6367, 0.6243], ["N", "2i", 0.308, 0.8206, 0.1378], ["H", "2i", 0.1955, 0.2062, 0.9685], ["H", "2i", 0.2925, 0.5614, 0.2674], ["H", "2i", 0.2961, 0.8563, 0.8583]], "relaxed_in": "r²SCAN+rVV10", "starting_structure": "a measured one from the Crystallography Open Database"}, "ground_state": {"method": "r²SCAN+rVV10", "program": "dft", "energy_above_hull_meV_per_atom": 514, "magnetic_order": "none"}, "notes_on_the_results": {"notes": ["By Löwdin's projections, N1's p orbital along the axis of Vzz holds 1.13 electrons, and the two across it 1.07 each on average; N2's p orbital along the axis of Vzz holds 0.97 electrons, and the two across it 1.15 each on average. These counts move charge from anions to cations, so they compare only between sites with like neighbours, and to about 0.03 electron. In our tests an imbalance of under 0.2 electron followed the gradient poorly.", "Where the asymmetry is near 1, Vzz's sign and axis say little.", "The remaining notes are on the crystal's structure and ground state.", "Its volume ends 6% smaller than in the measured structure from which it began."]}, "run_times": {"this_property": ["r²SCAN+rVV10 single point with electric field gradients (36 atoms, 100 k-points): 22 s on 16 vCPUs (AMD EPYC).", "r²SCAN+rVV10 single point (36 atoms, 100 k-points): 40 s on 16 vCPUs (AMD EPYC).", "Together these used 17 vCPU-minutes."]}}